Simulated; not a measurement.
{"formula": "CuCoF4", "space_group": "I4/mcm", "property": "magnetic ground state among collinear orders", "method": {"name": "r²SCAN+U (U = 2.3 eV on Co)", "program": "dft", "known_error": "On oxides and halides with a U in our tests, it told rightly whether a magnet has a net moment or is an antiferromagnet in 158 of 184, missed measured ordered moments by 0.3 μB on average, and gave an order to 10 of 11 that really have none. Its competing phases and elements may have used any of our builds. Put on one zero, their energies agreed within 0.13 meV per atom in nine of ten, but about one magnetic run in fifty ended in another state."}, "notes": ["The moments are spins alone, and a site's is that within a sphere whose radius is about 0.4 of its atom's shortest bond."], "caution": "Some of these results are doubtful; see the notes after them.", "structure": {"cell": {"a": 5.041, "c": 9.966}, "sites": [["Cu", "4d", 0, 0.5, 0], ["Co", "4a", 0, 0, 0.25], ["F", "16l", 0.1948, 0.6948, 0.1316]], "relaxed_in": "r²SCAN+U (U = 2.3 eV on Co)", "starting_structure": "a calculated one from the Alexandria database"}, "values": {"magnetic_order": "ferrimagnetic", "kind_of_order_is_decided_in_this_method": true, "net_moment_μB_per_formula_unit": 2.0, "magnetisation_T": 0.37, "site_moments_μB": {"Cu": -0.76, "Co": 2.71}, "list_of_orders": [{"order": "the ground state's order (spins opposed in all of the Co–Cu pairs at 3.54 Å, none of the Cu–Cu pairs at 3.57 Å and none at 4.98 Å)", "energy_meV_per_magnetic_atom": -18.6}, {"order": "spins opposed in 5/8 of the Co–Cu pairs at 3.54 Å, half of the Cu–Cu pairs at 3.57 Å and half at 4.98 Å", "energy_meV_per_magnetic_atom": -13.5}, {"order": "spins opposed in half of the Co–Cu pairs at 3.54 Å, all of the Cu–Cu pairs at 3.57 Å and none at 4.98 Å", "energy_meV_per_magnetic_atom": -12.9}, {"order": "parallel spins", "energy_meV_per_magnetic_atom": 0}]}, "ground_state": {"method": "r²SCAN+U", "program": "dft", "energy_above_hull_meV_per_atom": 45}, "notes_on_the_results": {"notes": ["By their coarse meshes of k-points, the list's energies can be several meV off.", "In a separate calculation of its elastic constants at 0 K, a strain lowered the structure's energy, so it came out mechanically unstable. These values are for it undistorted.", "Another structure of this formula, one from OQMD in space group Cmmm, lies 26 meV per atom below the crystal.", "Spins are opposed in all of the Co–Cu pairs at 3.54 Å and in none of the Co–Co pairs at 3.56 Å.", "This is the lowest state found from ten collinear starts. The list's distances and energies, per Cu or Co atom, are from rougher runs with fewer k-points, on the structure relaxed from parallel spins. With the two compared states relaxed and with the full k-points, this state lies 18.8 meV per Cu or Co atom below parallel spins. The list leaves out further states, from −12.0 up.", "The electrons with a U may settle in several states, and this is the lowest that a search found in this cell.", "The crystal has moments on Cu, which has no U, and in our tests on such compounds the gap in r²SCAN+U was typically a third of HSE06's."]}}